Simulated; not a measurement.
{"formula": "TbTmGeCl2", "space_group": "P3m1", "property": "effective masses", "method": {"name": "r²SCAN+rVV10 without spin–orbit coupling or phonons, as the bare bands' conductivity masses, averaged over each edge's carriers at 300 K", "program": "Our DFT code and BoltzTraP2 26.3.1"}, "notes": ["A carrier's mass is the harmonic mean over directions.", "The distance to the next band is the least at one k-point, among the states within 0.1 eV of the edge.", "Real 4f levels, which are left out, can lie within the gap, and then take the place of a band edge.", "Spin–orbit coupling splits a degenerate valence top, and can make the holes' density-of-states mass lighter.", "The remaining notes are on the crystal's structure and ground state.", "Tb and Tm are calculated as trivalent, with their 4f electrons held in the core, so those moments and levels are left out. Their PAW files are pslibrary's, regenerated with an added f projector that was set by agreement with VASP.", "Tm's empty 4f level may really lie below the conduction band, and narrow the gap. Tm is really divalent in salts such as its diiodide, but is held trivalent here. So this crystal may really lie above a mixture that holds Tm²⁺."], "caution": "Some of these results are doubtful; see the notes after them.", "values": {"electron_mass_mₑ": 0.29, "electron_masses_by_direction_mₑ": {"in the ab plane": 0.21, "along c": 0.97}, "electron_density_of_states_mass_mₑ": 0.99, "effective_density_of_conduction_states_at_300_K_per_cm3": 2.5e+19, "conduction_bottom_at": "M", "distance_to_the_next_conduction_band_eV": 2.45, "hole_mass_mₑ": 0.96, "hole_masses_by_direction_mₑ": {"in the ab plane": 0.65, "along c": 17}, "hole_density_of_states_mass_mₑ": 2.3, "effective_density_of_valence_states_at_300_K_per_cm3": 8.8e+19, "valence_top_at": "Γ", "distance_to_the_next_valence_band_eV": 0.0}, "structure": {"cell": {"a": 4.033, "c": 9.103}, "sites": [["Tb", "1a", 0, 0, 0], ["Tm", "1b", "1/3", "2/3", 0.3501], ["Ge", "1c", "2/3", "1/3", 0.1783], ["Cl", "1a", 0, 0, 0.516], ["Cl", "1b", "1/3", "2/3", 0.8271]], "relaxed_in": "r²SCAN+rVV10", "starting_structure": "a calculated one from the Open Quantum Materials Database"}, "ground_state": {"method": "r²SCAN+rVV10", "program": "our DFT code", "energy_above_hull_meV_per_atom": 0, "magnetic_order_without_4f_moments": "none"}, "notes_on_the_results": {"notes": ["Two bands meet at the valence top, to within 5 meV.", "The gap of these bands, 0.16 eV, is well under HSE06's, 0.36, so a light band's mass is probably too light.", "The remaining notes are on the crystal's structure and ground state.", "In r²SCAN+rVV10, a gap as narrow as this crystal's is often half the real one, or less."], "on_the_method": {"known_error": "These bands' gap is far from HSE06's, which our tests don't cover, and a light band's mass can then be off by a factor of two or more."}}, "run_times": {"this_property": ["Our DFT code, r²SCAN+rVV10 single point with band energies, 2 runs (5 atoms, 243 k-points): 22 s (bands at 58 k-points) and 28 s (bands at 202 k-points) on 4 vCPUs (Intel Xeon).", "Our DFT code, r²SCAN+rVV10 single point with band energies, 3 runs (5 atoms, 243 k-points): from 9 s to 21 s (both of those: bands at 320 k-points) on 16 vCPUs (Intel Xeon), summing to 44 s.", "BoltzTraP2, band interpolation and Boltzmann transport (5 atoms, 3 bands, 467 irreducible k-points): 8 s on 4 vCPUs (AMD EPYC).", "Together these used 16 vCPU-minutes."]}}